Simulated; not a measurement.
{"formula": "Sc3TlB", "space_group": "Pm-3m", "property": "electron–phonon coupling and superconductivity", "method": {"name": "Harmonic phonons and their coupling to the electrons by linear response in PBEsol, with spin–orbit coupling, and then the isotropic Eliashberg equations, with an assumed μ* of 0.13, the conventional value (arXiv:cond-mat/9604124), which we take at the phonons' root mean square energy", "program": "dft", "known_error": "In our tests on 11 heavy superconductors it gave 0.4 to 3.4 times the measured transition temperatures, and typically 0.8 times."}, "notes": ["The mesh of phonons stands for a supercell 14 Å wide. The electrons' smearing of 0.4 eV, with which the phonons were calculated, can hide a weak charge-density wave. For the sums over the Fermi surface, the phonons and their coupling were interpolated onto a much denser mesh.", "Our own script gets the gap at 0 K, which is Δ and not 2Δ, from the isotropic transition by Mitrović's fit, the coherence length from that gap, and the penetration depth from λ and the plasma energy, as means over directions for a crystal without defects.", "It's in PBEsol since we don't run r²SCAN's linear response with spin–orbit coupling."], "caution": "Some of these results are doubtful; see the notes after them.", "values": {"electron_phonon_coupling_lambda": 0.76, "lambda_by_the_element_that_moves": {"Sc": 0.52, "Tl": 0.12, "B": 0.12}, "three_lowest_branches_share_of_lambda_percent": 16, "most_strongly_coupled_share_of_the_zone_that_gives_half_of_lambda_percent": 40, "superconducting_temperature_K": 6.4, "superconducting_temperature_at_other_mu_star_K": {"0.10": 8.4, "0.16": 4.7}, "superconducting_temperature_anisotropic_K": 7.2, "superconducting_temperature_by_mcmillans_formula_K": 7.2, "superconducting_temperature_by_allen_and_dynes_formula_K": 7.5, "superconducting_gap_meV": 1.0, "gap_spread_percent": 34, "london_penetration_depth_nm": 110, "coherence_length_nm": 24, "sommerfeld_coefficient_with_phonon_enhancement_mJ_per_K2_per_mol_of_formula_units": 24, "states_of_both_spins_at_fermi_level_per_eV_per_atom": 1.18, "plasma_energy_eV": 2.5, "root_mean_square_fermi_speed_1e6_m_per_s": 0.2, "coupling_weighted_logarithmic_mean_phonon_energy_meV": 19, "coupling_weighted_root_mean_square_phonon_energy_meV": 29, "lambda_times_mean_square_phonon_energy_meV2": 660, "phonon_energy_below_which_half_of_lambda_lies_meV": 19, "highest_phonon_energy_meV": 65}, "structure": {"cell": {"a": 4.674}, "sites": [["Sc", "3c", 0, 0.5, 0.5], ["Tl", "1a", 0, 0, 0], ["B", "1b", 0.5, 0.5, 0.5]], "relaxed_in": "r²SCAN", "starting_structure": "a calculated one from the Materials Project"}, "ground_state": {"method": "r²SCAN", "program": "dft", "energy_above_hull_meV_per_atom": 70, "magnetic_order": "none"}, "notes_on_the_results": {"notes": ["The values aren't for the structure given, but for the one to which it relaxes again in PBEsol without spin–orbit coupling, where its volume is 2.7% smaller.", "The density of states is averaged over much less than 0.1 eV, and a mean over that range differs from it.", "The anisotropic transition temperature is from equations that let the gap vary over the Fermi surface, and follow the density of states away from the Fermi level. At a quarter of that temperature, the middle 90% of the states at the Fermi level have gaps of 0.92 to 1.30 meV, a spread of 34% of their mean.", "With an eighth of the points on the mesh for the Fermi surface, λ comes out within 1%, and the transition within 0.1 K. The density of states on the mesh for the Fermi surface is 5% above the converged one, so λ is probably about as much too high. The figure that is given for the states at the Fermi level is the converged one, and not the mesh's. The phonons' own mesh wasn't refined. The phonons were calculated directly at none of the wavevectors that would double the primitive cell, so an instability there could be missed.", "The Fermi level lies on a narrow peak, where the density of states is 26% above its mean over about 0.2 eV either way. The smeared phonons don't feel that peak, and scattering would wash it out, so λ may be too high. Spin fluctuations are left out, and if they are strong here they would lower the transition, or remove it."]}, "run_times": {"this_property": ["PBEsol single point, 2 runs (5 atoms): 2 s (5×5×5 k-mesh) and 3 s (864 k-points) on 4 vCPUs.", "PBEsol relaxation (5 atoms, 500 k-points, 4 steps): 7 s on 4 vCPUs (Intel Xeon Platinum 8488C).", "PBEsol+SOC DFPT electron–phonon coupling with its ground state, Boltzmann resistivity and Eliashberg equations (5 atoms, 9×9×9 k-mesh, 3×3×3 q-mesh, 22×22×22 fine k- and q-mesh): 5.2 min on 60 vCPUs (Intel Xeon).", "Together these used 5.2 vCPU-hours."]}}